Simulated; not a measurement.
{"formula": "MnInGaF6", "space_group": "P312", "property": "band gap and magnetic moments under pressure", "method": {"name": "r²SCAN+U (U = 1.7 eV on Mn), from cells of slightly less and more volume with the shape and atoms relaxed, at 0 K", "program": "dft", "known_error": "In our tests of r²SCAN on nine mostly stiff crystals without moments, the gap's dE/d ln V was on average 1.0 eV from the measured one and its dE/dP 7 meV per GPa, though a soft crystal's error per GPa can be many times that, and those tests say nothing of a magnet's slopes."}, "notes": ["The remaining notes are on the crystal's structure and ground state.", "In our tests on five chlorides and bromides, the gap in r²SCAN with a U was up to 1.5 eV too narrow. We have tested no fluoride, whose gap may be several eV too narrow.", "r²SCAN+U can choose the wrong magnetic order, or give one to a crystal that really has none."], "caution": "Some of these results are doubtful; see the notes after them.", "values": {"gap_slope_with_pressure_meV_per_GPa": -146, "gap_slope_with_log_volume_eV": 4.83, "least_direct_gap_slope_with_log_volume_eV": null, "log_moment_slope_with_log_volume": 0.0, "hydrostatic_bulk_modulus_GPa": 33.0}, "structure": {"cell": {"a": 5.434, "c": 5.819}, "sites": [["Mn", "1a", 0, 0, 0], ["In", "1d", "1/3", "2/3", 0.5], ["Ga", "1e", "2/3", "1/3", 0], ["F", "6l", 0.3639, 0.0594, 0.8158]], "relaxed_in": "r²SCAN+U (U = 1.7 eV on Mn)", "starting_structure": "a calculated one from the Alexandria database"}, "ground_state": {"method": "r²SCAN+U", "program": "dft", "energy_above_hull_meV_per_atom": 32, "band_gap_eV": 3.48, "magnetic_order": "ferromagnetic", "kind_of_order_is_decided_in_this_method": false}, "notes_on_the_results": {"notes": ["With 2% less and more volume (steps of 0.02 in ln V), and the shape and atoms relaxed, in the same magnetic order, the pressure changes by +0.69 and −0.62 GPa, which is a bulk modulus of 33.0 GPa. Each 1% of volume changes a by 0.10% and c by 0.79%.", "The r²SCAN+U gap changes by −103 meV when squeezed and by +90 meV when stretched, so dE/d ln V is 4.83 eV and dE/dP is −146.5 meV per GPa.", "The least direct gap changes by −91 meV when squeezed and by +46 meV when stretched. Those make no single slope. The squeezed side alone gives a dE/d ln V of 4.54 eV and the stretched side 2.32, and neither counts as a result.", "The integral of the spin density's size, which is 0.56 μB per atom, changes by 0.00% when squeezed and by 0.00% when stretched, so d ln m/d ln V is 0.00. The net moment doesn't change.", "The remaining notes are on the crystal's structure and ground state.", "The magnetic order is undecided, since the lowest states are too close to rank with confidence.", "The gap depends on the order: in r²SCAN+U and on the same k-points, another state, with opposed spins and no net moment, has a gap that is 0.21 eV wider."]}, "run_times": {"this_property": ["r²SCAN+U relaxation in a fixed cell, 5 runs (9 atoms, 7×7×7 k-mesh, spin-polarised): from 10 s (1 step) to 24 s (4 steps) on 16 vCPUs (AMD EPYC), summing to 82 s.", "r²SCAN+U single point with band energies, 3 runs (9 atoms, 7×7×7 k-mesh, bands at 43 k-points, spin-polarised): 10 to 13 s each on 16 vCPUs (AMD EPYC), summing to 35 s.", "Together these used 31 vCPU-minutes."]}}